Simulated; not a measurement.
{"formula": "Ba3Mn2ScO9", "space_group": "P-3m1", "property": "Bader charges", "method": {"name": "r²SCAN+U (U = 1.7 eV on Mn), with Bader's analysis of the density", "program": "our DFT code", "known_error": "In our tests on over 100 crystals, our DFT code's and VASP's mean charges of an element differed by 0.01 e in the median, and by about 0.3 e at most, in perchlorates, where our DFT code's match a calculation with all the electrons."}, "notes": ["Sites are numbered by element in the order of the structure's list, and are given only where an element's atoms differ by 0.05 e or more.", "A Bader charge is not an oxidation state: in a salt it's usually smaller, and in an alloy it also counts how the atoms share the space.", "Our own script averages the atoms' charges, and gives any maximum of the density on a bond between two like atoms of a non-metal or metalloid to those atoms.", "Electrons between the atoms, as in an electride, count as an atom's unless the density has a maximum there.", "The remaining notes are on the crystal's structure and ground state.", "r²SCAN+U can choose the wrong magnetic order, or give one to a crystal that really has none."], "caution": "The crystal's structure or ground state is in some doubt; see the notes after the results.", "values": {"mean_charges_e": {"Ba": 1.57, "Mn": 1.99, "Sc": 2.07, "O": -1.2}, "charges_of_unlike_sites_e": {"O1": -1.15, "O2": -1.22}, "mean_basin_volumes_Å3": {"Ba": 20.3, "Mn": 6.8, "Sc": 8.3, "O": 12.1}}, "structure": {"cell": {"a": 5.645, "c": 6.934}, "sites": [["Ba", "1a", 0, 0, 0], ["Ba", "2d", "1/3", "2/3", 0.3287], ["Mn", "2d", "1/3", "2/3", 0.8301], ["Sc", "1b", 0, 0, 0.5], ["O", "3e", 0.5, 0, 0], ["O", "6i", 0.1752, 0.8248, 0.6777]], "relaxed_in": "r²SCAN+U (U = 1.7 eV on Mn)", "starting_structure": "a calculated one from the Alexandria database"}, "ground_state": {"method": "r²SCAN+U", "program": "our DFT code", "energy_above_hull_meV_per_atom": 63, "magnetic_order": "ferromagnetic", "kind_of_order_is_decided_in_this_method": false}, "notes_on_the_results": {"notes": ["The remaining notes are on the crystal's structure and ground state.", "Another structure of this formula, one built by analogy with a form of Ba₃ErMn₂O₉, in space group P6_3/mmc, lies 58 meV per atom below the crystal.", "The magnetic order is undecided, since the lowest states are too close to rank with confidence.", "The ground state's Fermi level lies about 0.3 eV below a gap of about 1.2 eV, with 1 hole between them for every 15 atoms.", "The crystal comes out as a metal with its U, which suits insulators: a U favours moments, and an order of charges or orbitals that would open a gap can be missed."]}, "run_times": {"this_property": ["Our DFT code, r²SCAN+U single point with Bader charges (15 atoms, 1,152 k-points, spin-polarised): 75 s on 16 vCPUs (Intel Xeon)."]}}